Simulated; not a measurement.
{"material": "A free film of polar orthorhombic (Pca2₁) HfO2 with (001) faces, 6 layers of cations thick, at its crystal's own lattice, with 2 × (O replaced by NH) on each face of the cell", "series": ["A free film of polar orthorhombic (Pca2₁) HfO2 with (001) faces, 6 layers of cations thick, at its crystal's own lattice, with both faces ended alike. What changes is the ending.", "A free film of HfO2 with faces that come from the fluorite cube's {100}, 6 layers of cations thick, at its crystal's own lattice, with 2 × (O replaced by NH) on each face of the cell. What changes is the phase and its face.", "A free film of polar orthorhombic (Pca2₁) HfO2 with (001) faces, 6 layers of cations thick, at its crystal's own lattice, with n × (O replaced by NH) on each face of the cell. What changes is the number n.", "A free film of a compound in the phase polar orthorhombic (Pca2₁) with (001) faces, 6 layers of cations thick, at its crystal's own lattice, with 2 × (O replaced by NH) on each face of the cell. What changes is the compound."], "method": "Plane-wave PAW DFT in VASP 6.6.1, with static nuclei and a 600 eV cutoff, on a neutral periodic film of Hf12O20N4H4 with 14 Å of vacuum and a dipole correction. It was cut from the crystal's r²SCAN+rVV10 structure (indexed on a cell of 5.225, 5.015 and 5.038 Å at 90.0°, 90.0° and 90.0°), with a face of 5.015 × 5.225 Å at 90.0°. Energies are on a 2×2 k-mesh that is shifted off Γ. Levels are on a 2×2 one with Γ, which can miss a band's edge, and so are HSE06's energies, as differences from r²SCAN+rVV10's. One-shot HSE06 is HSE06's energy and levels on r²SCAN+rVV10's orbitals, without self-consistency. There is no vibrational energy, substrate or electrode. The learned potential PET-MAD, with an electrostatic term of ours, relaxed 1326 arrangements of a face on 1 cut of the crystal, with the inside held, and then 71 whole films. It also relaxed 2 starts made from the forms that like films take at another thickness or strain, in a smaller cell or in a like compound. With steps from PET-MAD, r²SCAN+rVV10 relaxed 3 structures, and this is the lowest. The others ended +0.35 and +0.54 eV from it. One that only DFT keeps may have little or no barrier against leaving its phase. No larger cell was searched, and no other phase unless this film or a like one fell into it. Every atom was free, with no symmetry. The other functionals' values are single points on that structure and on its crystal's. By our own marks, a film keeps its phase if at most a twentieth of its middle layers' bonds break, as few are new, and as vectors they lie within 0.35 Å of the crystal's on average. A bond that moves by over 1.2 Å counts as broken.", "known_errors": ["We have no measured energy for this sort of ending.", "The crystals' ionisation energies in HSE06, one-shot or self-consistent, against 9 from photoemission on oxides and GaN: 7% off on average (our mark is 10%), and 3 are too large in size; the changes between them are 71% off (mark 50%), and 24 of 27 go the right way. This missed our marks.", "A search with twice the effort, from another seed, found a lower form, by over 0.02 J/m², in 3 of 34 films with an ending or moved ions that keep their phase. The largest gain was 0.09 J/m², or 8% of their mean surface energy.", "The records give the forms so found, but a film with no such start may have missed as much.", "With hydrogen on the faces, the levels depend on which of several nearly tied arrangements is lowest. In 33 of our first 94 watered films with several forms, those within 0.1 eV of each other differed by over 0.5 eV in the vacuum's step, and by up to 1.9 eV, or 30% of an ionisation energy.", "In PBEsol, Quantum ESPRESSO's energies for each area differ from VASP's by 1.1% on average, in 82 of our bare films.", "On average over the 348 of our bare HfO2 films that had both, one-shot HSE06 differs from self-consistent HSE06 by 0.3% in the energy for each area, +0.05 eV (+0.6%) in the ionisation energy and +0.13 eV (+2.5%) in the gap.", "Another code, our DFT code, with its own PAW files, puts the polar, antipolar and tetragonal crystals' r²SCAN+rVV10 energies over the monoclinic's within 2.1 meV per cation of VASP's, and within 3.5%."], "doubts": ["Some of these results are doubtful; see the notes after them."], "thickness_at_the_crystal's_density_nm": 1.51, "r²SCAN+rVV10_phase": "Of the 42 bonds that its middle has as cut, it has broken 6, and it has made 3 new. As vectors they lie 0.55 Å from the crystal's. The coordination there is 6.7. So it has left its phase, as it was cut. Of the compound's crystals that we calculated, each turned and strained to fit, the nearest to its middle is monoclinic (P2₁/c), with the atoms a root-mean-square 0.04 Å off, and the next is non-polar orthorhombic (Pbcn), at 0.42 Å.", "energies": {"about": "The film's energy over that of its crystal and the gases, for the area of its two faces, so it's their mean. The cell takes up 4 NH3 and gives off 4 H2O, as free molecules at 0 K.", "excess_energy_J_per_m2": {"r²SCAN+rVV10": 3.173, "r²SCAN": 2.906, "PBEsol": 2.648, "LDA": 2.925, "one-shot HSE06": 2.598, "HSE06": 2.589, "spread_as_percent_of_the_main_value": 18}, "the_compound's_usual_phase": "monoclinic (P2₁/c)", "the_film's_energy_over_that_phase's_crystal_and_the_gases_meV_per_cation": {"r²SCAN+rVV10": 909.5, "r²SCAN": 853.7, "PBEsol": 781.7, "LDA": 845.7, "one-shot HSE06": 780.0, "HSE06": 778.0}, "its_own_crystal's_part_of_that_meV_per_cation": {"r²SCAN+rVV10": 44.8, "r²SCAN": 61.7, "PBEsol": 60.0, "LDA": 48.6, "one-shot HSE06": 71.9, "HSE06": 72.4}, "coverage": "7.63 × (O replaced by NH) per nm²", "energy_of_the_change_from_the_bare_film_eV": {"for": "each (O replaced by NH)", "r²SCAN+rVV10": 1.048, "r²SCAN": 1.093, "PBEsol": 0.941, "LDA": 0.91, "one-shot HSE06": 0.994, "HSE06": 0.991, "methods_agree_on_the_sign": "yes"}}, "r²SCAN+rVV10_stress": {"about": "The film's stress beyond its crystal's, as the mean of its two faces. It's positive where a face would shrink, and x is along the cell's first axis.", "excess_stress_N_per_m": {"xx": -2.47, "yy": 1.01, "xy": -4.66}}, "r²SCAN+rVV10_polarisation": {"the_crystal's_bound_charge_by_formal_charges": "0.91 e on each face of the cell (56 μC/cm²), positive on the bottom"}, "levels_eV": {"the_top's_vacuum_over_the_bottom's": {"r²SCAN+rVV10": 0.0, "r²SCAN": 0.0, "PBEsol": 0.0, "LDA": 0.0, "HSE06": 0.0}, "about_the_edges": "Against the vacuum beside each face. The film's own edges are its last filled and first empty levels, wherever in the film they lie.", "the_film's_own_edges": {"r²SCAN+rVV10": {"top": {"ionisation_energy": 4.95, "electron_affinity": 1.35}, "bottom": {"ionisation_energy": 4.95, "electron_affinity": 1.35}, "gap": 3.6}, "one-shot HSE06": {"top": {"ionisation_energy": 5.53, "electron_affinity": 1.08}, "bottom": {"ionisation_energy": 5.53, "electron_affinity": 1.08}, "gap": 4.45}, "HSE06": {"top": {"ionisation_energy": 5.44, "electron_affinity": 1.13}, "bottom": {"ionisation_energy": 5.44, "electron_affinity": 1.13}, "gap": 4.31}}}, "r²SCAN+rVV10_structure": {"about": "Coordinations are Hoppe's effective ones, with their weighted bond lengths. An anion's charge is Bader's, with its hydrogens'. A face's anions are those down to 1.2 Å under its outer layer of cations.", "space_group_within_0.05_A": "P-1", "its_cut_leaves_two_like_faces": false, "the_crystal": {"coordination": 6.8, "bond_A": 2.131, "bader_charge_e": 2.66, "anions": ["4 O on 3 cations at 2.10 Å, -1.32 e", "4 O on 4 cations at 2.17 Å, -1.34 e"]}, "layers_of_cations_from_the_top": {"coordination": [4.8, 6.7, 6.7, 6.7, 6.7, 4.8], "bond_A": [2.065, 2.133, 2.122, 2.122, 2.133, 2.065], "bader_charge_e": [2.51, 2.62, 2.65, 2.65, 2.62, 2.51]}, "spacings_between_them_A": [2.496, 2.611, 2.605, 2.611, 2.496], "their_changes_from_the_crystal's_percent": [-0.9, 3.6, 3.4, 3.6, -0.9], "each_face's_anions_and_any_foreign_ones_inside": {"top": ["1 N on 4 cations at 2.16 Å, -1.71 e", "1 NH2 on 2 cations at 2.33 Å, -0.65 e", "1 O on 2 cations at 2.03 Å, -1.32 e", "1 O on 3 cations at 2.05 Å, -1.28 e"], "bottom": ["1 N on 4 cations at 2.16 Å, -1.71 e", "1 NH2 on 2 cations at 2.33 Å, -0.65 e", "1 O on 2 cations at 2.03 Å, -1.32 e", "1 O on 3 cations at 2.05 Å, -1.28 e"]}, "cell_A": [[5.015, 0.0, 0.0], [0.0, 5.225, 0.0], [0.0, 0.0, 31.4]], "fractional_positions": {"H": "0.3203 0.3142 0.7773; 0.0973 0.1214 0.7569; 0.8695 0.8574 0.2430; 0.6463 0.6646 0.2227", "N": "0.2545 0.2387 0.7494; 0.3749 0.7381 0.6733; 0.5919 0.2414 0.3267; 0.7123 0.7404 0.2506", "O": "0.8483 0.8021 0.7314; 0.7503 0.2956 0.6897; 0.2742 0.2293 0.6621; 0.9072 0.6603 0.6409; 0.8054 0.1534 0.6090; 0.4524 0.7304 0.5864; 0.3494 0.2484 0.5794; 0.0001 0.8250 0.5571; 0.8848 0.3275 0.5262; 0.5353 0.7492 0.5035; 0.4315 0.2307 0.4965; 0.0820 0.6523 0.4738; 0.9667 0.1549 0.4429; 0.6175 0.7315 0.4205; 0.5145 0.2495 0.4135; 0.1615 0.8264 0.3910; 0.0595 0.3195 0.3591; 0.6927 0.7503 0.3378; 0.2166 0.6839 0.3103; 0.1185 0.1770 0.2686", "Hf": "0.5367 0.0119 0.7098; 0.0603 0.5343 0.6985; 0.5674 0.4481 0.6307; 0.1486 0.9468 0.6186; 0.6605 0.0325 0.5484; 0.2272 0.5324 0.5346; 0.7396 0.4474 0.4654; 0.3064 0.9474 0.4516; 0.8182 0.0329 0.3814; 0.3994 0.5316 0.3693; 0.9065 0.4451 0.3015; 0.4304 0.9675 0.2902"}}, "notes_on_the_results": {"doubts": ["This film has left the phase that it was cut from, so its values are those of what it became, and its energy for each area isn't that phase's surface energy. ", "The bare film leaves this phase, so the energy of the change from it includes that, and is only rough. "]}, "run_times": ["a crystal's r²SCAN+rVV10 relaxation in VASP, with steps from PET-MAD, 6 runs (12 atoms): 264 to 519 s each on 8 vCPUs (AMD EPYC).", "a search of the faces with the learned potential PET-MAD, 5 runs (36 to 40 atoms): 380 to 597 s each on 16 vCPUs (AMD EPYC, Intel Xeon).", "a film's r²SCAN+rVV10 relaxation in VASP, with steps from PET-MAD, 14 runs (36 to 40 atoms): 468 to 3,629 s each on 16 vCPUs (AMD EPYC, Intel Xeon).", "relaxations with the learned potential PET-MAD, 3 runs (36 to 40 atoms): 39 to 85 s each on 8 vCPUs (AMD EPYC, Intel Xeon).", "a film's single points in VASP, in r²SCAN+rVV10, r²SCAN, PBEsol and the LDA, with Bader's charges by critic2, 2 runs (36 to 40 atoms): 554 to 592 s each on 16 vCPUs (AMD EPYC).", "a film's one-shot HSE06 single point in VASP, after one in r²SCAN+rVV10, 2 runs (36 to 40 atoms): 302 to 393 s each on 16 vCPUs (AMD EPYC).", "a film's HSE06 single point in VASP, after one in r²SCAN+rVV10, 2 runs (36 to 40 atoms): 1,267 to 1,311 s each on 32 vCPUs (AMD EPYC, Intel Xeon).", "a crystal's single points in VASP, in r²SCAN+rVV10, r²SCAN, PBEsol and the LDA, with Bader's charges by critic2, 2 runs (12 atoms): 144 to 257 s each on 8 vCPUs (AMD EPYC).", "a crystal's one-shot HSE06 single point in VASP, after one in r²SCAN+rVV10, 3 runs (12 atoms): 109 to 135 s each on 8 vCPUs (AMD EPYC).", "a crystal's HSE06 single point in VASP, after one in r²SCAN+rVV10 (12 atoms): 427 s on 16 vCPUs (AMD EPYC).", "a crystal's HSE06 single point in VASP, after one in r²SCAN+rVV10, 2 runs (12 atoms): 583 to 599 s each on 32 vCPUs (AMD EPYC).", "a crystal's r²SCAN+rVV10 relaxation in VASP, with steps from PET-MAD, 3 runs (12 to 24 atoms): 415 to 482 s each on 16 vCPUs (AMD EPYC).", "a crystal's single points in VASP, in r²SCAN+rVV10, r²SCAN, PBEsol and the LDA, with Bader's charges by critic2 (12 atoms): 176 s on 16 vCPUs (AMD EPYC).", "a film's relaxation in VASP, with steps from PET-MAD, with no result: 3,354 s on 16 vCPUs (Intel Xeon).", "a molecule's r²SCAN+rVV10 relaxation in VASP, and its single points in the other functionals, 2 runs (3 to 4 atoms): 344 to 457 s each on 16 vCPUs (AMD EPYC, Intel Xeon)."]}